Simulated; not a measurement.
{"formula": "Cs2Hg3I8", "space_group": "Cm", "property": "relaxed structure and ground state", "method": {"name": "optB86b-vdW", "program": "VASP 6.6.1", "in_general": "The crystal is relaxed with density functional theory in VASP, a plane-wave PAW code, using optB86b-vdW, a nonlocal van der Waals functional, with spin. DFT starts from a learned potential's guess (PET-MAD or PET-OMat) where that lies near the starting structure, and from the starting structure too where the guess goes far. A few collinear magnetic orders are tried wherever a moment survives, and the relaxation keeps the starting symmetry unless such an order lowers it. All this is at 0 K, for perfectly ordered crystals, without zero-point energy, spin–orbit coupling or a Hubbard U. VASP gives the energies, forces and stresses, and our own optimiser moves the atoms and the cell, with the stress corrected for the finite cutoff.", "caveats": ["Spin–orbit coupling, which is left out, may narrow this gap. In our tests on 207 iodides, pooled over methods from PBE and r²SCAN to hybrids and G₀W₀, it took 0.2 eV off the gap in the median, and up to 0.5."]}, "structure": {"cell": {"a": 7.372, "b": 21.878, "c": 7.648, "beta": 110.56}, "sites": [["Cs", "4b", 0, 0.1303, 0], ["Hg", "2a", 0.2331, 0, 0.5601], ["Hg", "4b", 0.3845, 0.1949, 0.6465], ["I", "2a", 0.3284, 0, 0.9405], ["I", "2a", 0.8787, 0, 0.2793], ["I", "4b", 0.0135, 0.306, 1.0307], ["I", "4b", 0.4637, 0.3097, 0.4976], ["I", "4b", 0.4904, 0.0939, 0.4751]], "relaxed_in": "optB86b-vdW", "starting_structure": "a calculated one from the Materials Project", "before_relaxation": {"space_group": "Cm", "cell": {"a": 7.494, "b": 22.362, "c": 7.89, "beta": 109.2}, "sites": [["Cs", "4b", 0, 0.1328, 0], ["Hg", "2a", 0.2146, 0, 0.5385], ["Hg", "4b", 0.3611, 0.1924, 0.6295], ["I", "2a", 0.3013, 0, 0.9017], ["I", "2a", 0.8767, 0, 0.2675], ["I", "4b", 0.0023, 0.3075, 0.9974], ["I", "4b", 0.451, 0.306, 0.4931], ["I", "4b", 0.4538, 0.0957, 0.4472]]}}, "values": {"volume_Å3_per_atom": 44.42, "density_g_per_cm3": 5.41, "formation_energy_eV_per_atom": -0.69, "band_gap_eV": 1.54, "least_direct_gap_eV": 1.54, "magnetic_order": "none"}, "notes_on_the_results": {"notes": ["Relaxed Cs₂Hg₃I₈: space group Cm, 13 atoms in the primitive cell, 44.42 Å³ per atom, 5.41 g/cm³", "Neighbours: Cs has 9 I at 3.85 to 4.50 Å. Hg1 has 4 I (2 at 2.74 and 2 at 3.02 Å) [HgI₄, with angles of 86, 106, 109 and 131°]. Hg2 has 4 I at 2.75 to 2.91 Å [HgI₄ tetrahedron, angles 102 to 116°]. I1 and I2 have 1 Hg at 2.74 Å and 2 Cs at 3.85 to 3.87 Å. I3 has 1 Hg at 2.75 Å and 3 Cs (1 at 3.85, 1 at 3.93 and 1 at 3.96 Å). I4 and I5 have 2 Hg at 2.82 to 3.02 Å (98 to 99° apart) and 2 Cs at 3.98 to 4.50 Å.", "Formation energy: −0.690 eV per atom, from bcc Cs (space group Im-3m), β-Hg (space group I4/mmm; optB86b-vdW puts this form 20 meV per atom lower than α-Hg) and solid I₂ (space group Cmce).", "Magnetism: no moments survive from a start with parallel spins.", "Band gap (optB86b-vdW): 1.54 eV, direct, at Γ. Spin–orbit coupling, which is left out, may narrow this gap. In our tests on 207 iodides, pooled over methods from PBE and r²SCAN to hybrids and G₀W₀, it took 0.2 eV off the gap in the median, and up to 0.5."]}, "run_times": {"this_calculation": ["VASP, optB86b-vdW single point (13 atoms, 12 k-points, spin-polarised, light settings): 2.0 min on 16 vCPUs (AMD EPYC).", "The learned potential PET-OMat, finite-difference Hessian to precondition DFT's relaxation, 2 runs (13 atoms): 8 to 11 s each on 4 vCPUs (AMD EPYC).", "VASP, optB86b-vdW relaxation, 2 runs (13 atoms): 7.4 min (40 k-points, 3 steps) and 11 min (12 k-points, 8 steps) on 16 vCPUs (AMD EPYC).", "VASP, optB86b-vdW single point with band energies (13 atoms, 20 k-points, bands at 64 k-points): 5.8 min on 16 vCPUs (AMD EPYC).", "Together these used 7.0 vCPU-hours."]}}